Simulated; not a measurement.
{"formula": "Mg3ZnIn2", "space_group": "P4/mmm", "property": "surface energy and work function", "of": {"face": "(0 0 1)", "terminations": ["Mg, with In at 2.24 Å beneath it as cut", "In, with Mg at 2.29 Å beneath it as cut"]}, "method": {"name": "r²SCAN on a slab", "program": "dft", "known_error": "In our r²SCAN tests, work functions were 0.2 eV too low on average and up to 0.7 (37 faces of 16 crystals), and five elements' mean surface energies within 21% of measurement; compounds' are untested."}, "notes": ["The surface stress is rough: in our test on one face of a metal, it went from 0.8 to 1.9 N/m with the mesh and the thickness.", "The cut breaks 40.1 Mg–In (3.17 Å) bonds per nm², for the two new faces together.", "The slab's two sides differ, so its energy and stress are their means, and any pair of numbers is in the order of the terminations.", "The slab is bare and stoichiometric. A learned potential (PET-OMat) chose its cut and starting positions, from which r²SCAN relaxed it, with its middle held. A reconstruction may have been missed, and no other thickness was tried."], "structure": {"cell": {"a": 3.157, "c": 12.618}, "sites": [["Mg", "1a", 0, 0, 0], ["Mg", "2g", 0, 0, 0.3596], ["Zn", "1d", 0.5, 0.5, 0.5], ["In", "2h", 0.5, 0.5, 0.1778]], "relaxed_in": "r²SCAN", "starting_structure": "a calculated one from the Alexandria database", "slab": {"atoms": 6, "thickness_A": 12.6, "surface_cell": {"a": 3.16, "b": 3.16, "gamma": 90.0}}}, "values": {"mean_surface_energy_J_per_m2": 0.77, "work_function_eV": [3.89, 4.21], "mean_tensile_surface_stress_averaged_over_directions_N_per_m": 0.7, "outer_atoms_move_out_from_slab_middle_A": [{"Mg": 0.03}, {"In": -0.03}]}, "ground_state": {"method": "r²SCAN", "program": "dft", "energy_above_hull_meV_per_atom": 37, "magnetic_order": "none"}, "notes_on_the_results": {"notes": ["Another cut of this face gives 0.72 J/m², as the mean of its two sides.", "Another cut of this face gives 0.77 J/m²."]}, "run_times": {"this_property": ["The learned potential PET-OMat, first guess at the structure, which DFT may not use (6 atoms): 8 s on 4 vCPUs (AMD EPYC).", "The learned potential PET-OMat, screening and relaxations of candidate slabs, 3 runs (at most 112 atoms): from 26 s (1 face) to 5.2 min (14 faces) on 16 vCPUs (AMD EPYC), summing to 7.1 min.", "r²SCAN relaxation in a fixed cell, 4 runs (cell with vacuum): from 16 s (12 atoms, 72 k-points, 4 steps) to 90 s (60 atoms, 24 k-points, 7 steps) on 16 vCPUs, summing to 3.3 min.", "r²SCAN relaxation in a fixed cell, 2 runs (6 atoms, 144 k-points, cell with vacuum, 4 steps): 38 to 40 s each on 4 vCPUs (Intel Xeon).", "r²SCAN single point, 6 runs: from 10 s (12 atoms, 162 k-points, cell with vacuum) to 2.1 min (60 atoms, 54 k-points, cell with vacuum) on 16 vCPUs, summing to 3.9 min.", "r²SCAN single point, 5 runs (6 atoms): from 29 s (324 k-points, cell with vacuum) to 64 s (1,872 k-points) on 4 vCPUs (Intel Xeon), summing to 3.3 min.", "Together these used 4.1 vCPU-hours.", "These runs were for 6 cuts of its faces together."]}}